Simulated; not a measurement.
{"material": "amorphous Y₀.₈Ti₀.₂O₁.₁₆N₀.₂₉ on GaN", "family": "amorphous insulators on GaN and silicon carbide", "design": {"channel": "GaN", "host": "Y", "guest": "Ti", "share": 0.2, "nitrogen": 0.2}, "what": "one periodic stack of amorphous Y₀.₈Ti₀.₂O₁.₁₆N₀.₂₉ and GaN(0001), with two interfaces", "formula": "Ga120Ti9Y35H18N135O57", "method": "Quenched from the melt with the learned potential PET-MAD, and partly relaxed in r²SCAN with the channel's inner planes held. The barriers use this stack's line-up, HSE06 edges for the channel, and dielectric-dependent PBE0 edges for the vibrating glass. The channel is two mirrored halves, whose backs are capped with hydrogen and face each other across a gap.", "check_against_measurements": {"summary": "Barriers for holes were compared with 18 photoemission values from three groups, mostly of simple oxides on GaN. A change of insulator within one group's values was 0.63 eV off, against 1.03 eV for predicting no change, but among the metal oxides alone it was hardly better than predicting no change. Barriers for electrons failed the same check (1.6 eV off, no better than no change), and oxynitrides, the interface's own dipole and the other properties are unchecked.", "properties": {"barrier for holes": {"bar": "missed, with an error in a change of 0.63 eV, where 0.5 was allowed and predicting no change gives 1.03", "least_change_taken_as_resolved": "0.65 eV"}}, "failed": {"barrier for electrons": "an error in a change of 1.63 eV, against a bar of 0.50 and 1.60 for predicting no change"}}, "known_limit": "Against 12 measured cases on GaN and SiC, ten of this method's conduction edges were within about 0.8 eV, as often high as low. MgO's was about 3 eV too low, and that of an oxide of Al and Ti 1.5 eV too high. So a change in the barrier for electrons between insulators was no better than predicting none.", "caveats": ["By our own rule, a cell is partly crystallised if its cations' strongest Bragg peak is over half a perfect crystal's. Glassy ones have 0.15 to 0.4 of it, and some lie between.", "The hybrid's gaps of these glasses can miss those of real films by about 2 eV either way. Silica's is 9.9 eV against a measured 8.9 (Afanas'ev and Stesmans, 2000), and MgO's barriers on GaN are 2.3 eV for holes and 0.1 for electrons, against a measured 1.2 and 2.8 (Supardan and colleagues, 2019)."], "quench_ps": 13.8, "partly_crystallised": false, "strongest_bragg_peak_of_the_cations": 0.307, "barriers_ev": {"electrons": 1.338, "holes": -0.104}, "r2scan_gap_at_one_k_point_ev": 1.32, "largest_force_left_ev_angstrom": 0.167, "structure_from_learned_potential": {"lattice_angstrom": [[9.567, 5.524, 0.0], [-9.567, 5.524, 0.0], [0.0, 0.0, 47.215]], "sites_fractional": [["Ga", 0.0013, 0.5031, 0.5967], ["Ga", 0.1649, 0.8339, 0.5955], ["Ga", 0.0038, 0.0023, 0.5955], ["Ga", 0.1692, 0.3347, 0.5922], ["Ga", 0.3352, 0.6722, 0.5946], ["Ga", 0.3298, 0.1615, 0.5912], ["Ga", 0.5019, 0.4988, 0.5859], ["Ga", 0.6653, 0.8347, 0.5933], ["Ga", 0.5036, 0.0033, 0.5959], ["Ga", 0.6653, 0.3317, 0.5965], ["Ga", 0.8399, 0.6695, 0.5947], ["Ga", 0.8376, 0.1675, 0.5935], ["N", 0.1662, 0.6664, 0.5813], ["N", 0.3351, 0.996, 0.5806], ["N", 0.1656, 0.1666, 0.579], ["N", 0.3376, 0.5055, 0.5798], ["N", 0.5011, 0.8369, 0.5807], ["N", 0.5001, 0.3309, 0.5799], ["N", 0.67, 0.6678, 0.581], ["N", 0.8351, 0.9976, 0.5808], ["N", 0.6694, 0.1693, 0.5812], ["N", 0.8327, 0.4995, 0.5822], ["N", 0.0001, 0.8354, 0.5806], ["N", 0.0027, 0.3383, 0.5808], ["Ga", 0.1658, 0.6664, 0.5399], ["Ga", 0.3335, 0.9978, 0.5393], ["Ga", 0.1656, 0.1659, 0.5385], ["Ga", 0.332, 0.501, 0.538], ["Ga", 0.4998, 0.8343, 0.5394], ["Ga", 0.5006, 0.331, 0.538], ["Ga", 0.6696, 0.6691, 0.5383], ["Ga", 0.8346, 0.0002, 0.5394], ["Ga", 0.6667, 0.1667, 0.5398], ["Ga", 0.8336, 0.4995, 0.5401], ["Ga", 0.0007, 0.8343, 0.5395], ["Ga", 0.9997, 0.3346, 0.5394], ["N", 0.0, 0.5, 0.5257], ["N", 0.1667, 0.8333, 0.5257], ["N", 0.0, 0.0, 0.5257], ["N", 0.1667, 0.3333, 0.5257], ["N", 0.3333, 0.6667, 0.5257], ["N", 0.3333, 0.1667, 0.5257], ["N", 0.5, 0.5, 0.5257], ["N", 0.6667, 0.8333, 0.5257], ["N", 0.5, 0.0, 0.5257], ["N", 0.6667, 0.3333, 0.5257], ["N", 0.8333, 0.6667, 0.5257], ["N", 0.8333, 0.1667, 0.5257], ["Ga", 0.0, 0.5, 0.4842], ["Ga", 0.1667, 0.8333, 0.4842], ["Ga", 0.0, 0.0, 0.4842], ["Ga", 0.1667, 0.3333, 0.4842], ["Ga", 0.3333, 0.6667, 0.4842], ["Ga", 0.3333, 0.1667, 0.4842], ["Ga", 0.5, 0.5, 0.4842], ["Ga", 0.6667, 0.8333, 0.4842], ["Ga", 0.5, 0.0, 0.4842], ["Ga", 0.6667, 0.3333, 0.4842], ["Ga", 0.8333, 0.6667, 0.4842], ["Ga", 0.8333, 0.1667, 0.4842], ["N", 0.1667, 0.6667, 0.4707], ["N", 0.3333, 1.0, 0.4707], ["N", 0.1667, 0.1667, 0.4707], ["N", 0.3333, 0.5, 0.4707], ["N", 0.5, 0.8333, 0.4707], ["N", 0.5, 0.3333, 0.4707], ["N", 0.6667, 0.6667, 0.4707], ["N", 0.8333, 1.0, 0.4707], ["N", 0.6667, 0.1667, 0.4707], ["N", 0.8333, 0.5, 0.4707], ["N", 0.0, 0.8333, 0.4707], ["N", 1.0, 0.3333, 0.4707], ["Ga", 0.1667, 0.6667, 0.4292], ["Ga", 0.3333, 1.0, 0.4292], ["Ga", 0.1667, 0.1667, 0.4292], ["Ga", 0.3333, 0.5, 0.4292], ["Ga", 0.5, 0.8333, 0.4292], ["Ga", 0.5, 0.3333, 0.4292], ["Ga", 0.6667, 0.6667, 0.4292], ["Ga", 0.8333, 1.0, 0.4292], ["Ga", 0.6667, 0.1667, 0.4292], ["Ga", 0.8333, 0.5, 0.4292], ["Ga", 0.0, 0.8333, 0.4292], ["Ga", 1.0, 0.3333, 0.4292], ["N", 0.0, 0.5, 0.4157], ["N", 0.1667, 0.8333, 0.4157], ["N", 0.0, 0.0, 0.4157], ["N", 0.1667, 0.3333, 0.4157], ["N", 0.3333, 0.6667, 0.4157], ["N", 0.3333, 0.1667, 0.4157], ["N", 0.5, 0.5, 0.4157], ["N", 0.6667, 0.8333, 0.4157], ["N", 0.5, 0.0, 0.4157], ["N", 0.6667, 0.3333, 0.4157], ["N", 0.8333, 0.6667, 0.4157], ["N", 0.8333, 0.1667, 0.4157], ["Ga", 0.0, 0.5, 0.3742], ["Ga", 0.1667, 0.8333, 0.3742], ["Ga", 0.0, 0.0, 0.3742], ["Ga", 0.1667, 0.3333, 0.3742], ["Ga", 0.3333, 0.6667, 0.3742], ["Ga", 0.3333, 0.1667, 0.3742], ["Ga", 0.5, 0.5, 0.3742], ["Ga", 0.6667, 0.8333, 0.3742], ["Ga", 0.5, 0.0, 0.3742], ["Ga", 0.6667, 0.3333, 0.3742], ["Ga", 0.8333, 0.6667, 0.3742], ["Ga", 0.8333, 0.1667, 0.3742], ["N", 0.1667, 0.6667, 0.3607], ["N", 0.3333, 1.0, 0.3607], ["N", 0.1667, 0.1667, 0.3607], ["N", 0.3333, 0.5, 0.3607], ["N", 0.5, 0.8333, 0.3607], ["N", 0.5, 0.3333, 0.3607], ["N", 0.6667, 0.6667, 0.3607], ["N", 0.8333, 1.0, 0.3607], ["N", 0.6667, 0.1667, 0.3607], ["N", 0.8333, 0.5, 0.3607], ["N", 0.0, 0.8333, 0.3607], ["N", 1.0, 0.3333, 0.3607], ["H", 0.3333, 1.0, 0.3391], ["H", 0.1667, 0.1667, 0.3391], ["H", 0.3333, 0.5, 0.3391], ["H", 0.5, 0.8333, 0.3391], ["H", 0.6667, 0.6667, 0.3391], ["H", 0.6667, 0.1667, 0.3391], ["H", 0.8333, 0.5, 0.3391], ["H", 0.0, 0.8333, 0.3391], ["H", 1.0, 0.3333, 0.3391], ["Ga", 0.0093, 0.5053, 0.0107], ["Ga", 0.1609, 0.8348, 0.999], ["Ga", 0.9852, 0.989, 0.9954], ["Ga", 0.1701, 0.3342, 0.9988], ["Ga", 0.3189, 0.6609, 0.9965], ["Ga", 0.3317, 0.166, 0.0058], ["Ga", 0.4949, 0.5028, 0.9986], ["Ga", 0.6634, 0.8357, 0.006], ["Ga", 0.5031, 0.0036, 0.9953], ["Ga", 0.6823, 0.3564, 0.9982], ["Ga", 0.8298, 0.6506, 0.9982], ["Ga", 0.8339, 0.1801, 0.9978], ["N", 0.1701, 0.6779, 0.0162], ["N", 0.3344, 0.9998, 0.0128], ["N", 0.1588, 0.158, 0.0123], ["N", 0.3323, 0.5017, 0.0135], ["N", 0.4924, 0.8298, 0.0124], ["N", 0.5016, 0.3373, 0.012], ["N", 0.667, 0.6669, 0.0123], ["N", 0.8298, 0.0079, 0.0125], ["N", 0.6665, 0.1777, 0.0116], ["N", 0.8412, 0.5015, 0.0184], ["N", 0.9882, 0.8274, 0.0121], ["N", 0.0049, 0.3334, 0.0145], ["Ga", 0.1699, 0.6706, 0.0567], ["Ga", 0.3339, 0.9983, 0.0548], ["Ga", 0.1639, 0.165, 0.0547], ["Ga", 0.3332, 0.5009, 0.0544], ["Ga", 0.4969, 0.8327, 0.0545], ["Ga", 0.5018, 0.3351, 0.0549], ["Ga", 0.6671, 0.6656, 0.0549], ["Ga", 0.8349, 0.0026, 0.0548], ["Ga", 0.6665, 0.1682, 0.0534], ["Ga", 0.8324, 0.5001, 0.0579], ["Ga", 0.9982, 0.8324, 0.0537], ["Ga", 0.0003, 0.3306, 0.056], ["N", 0.0, 0.5, 0.0686], ["N", 0.1667, 0.8333, 0.0686], ["N", 0.0, 0.0, 0.0686], ["N", 0.1667, 0.3333, 0.0686], ["N", 0.3333, 0.6667, 0.0686], ["N", 0.3333, 0.1667, 0.0686], ["N", 0.5, 0.5, 0.0686], ["N", 0.6667, 0.8333, 0.0686], ["N", 0.5, 0.0, 0.0686], ["N", 0.6667, 0.3333, 0.0686], ["N", 0.8333, 0.6667, 0.0686], ["N", 0.8333, 0.1667, 0.0686], ["Ga", 0.0, 0.5, 0.11], ["Ga", 0.1667, 0.8333, 0.11], ["Ga", 0.0, 0.0, 0.11], ["Ga", 0.1667, 0.3333, 0.11], ["Ga", 0.3333, 0.6667, 0.11], ["Ga", 0.3333, 0.1667, 0.11], ["Ga", 0.5, 0.5, 0.11], ["Ga", 0.6667, 0.8333, 0.11], ["Ga", 0.5, 0.0, 0.11], ["Ga", 0.6667, 0.3333, 0.11], ["Ga", 0.8333, 0.6667, 0.11], ["Ga", 0.8333, 0.1667, 0.11], ["N", 0.1667, 0.6667, 0.1236], ["N", 0.3333, 1.0, 0.1236], ["N", 0.1667, 0.1667, 0.1236], ["N", 0.3333, 0.5, 0.1236], ["N", 0.5, 0.8333, 0.1236], ["N", 0.5, 0.3333, 0.1236], ["N", 0.6667, 0.6667, 0.1236], ["N", 0.8333, 1.0, 0.1236], ["N", 0.6667, 0.1667, 0.1236], ["N", 0.8333, 0.5, 0.1236], ["N", 0.0, 0.8333, 0.1236], ["N", 1.0, 0.3333, 0.1236], ["Ga", 0.1667, 0.6667, 0.165], ["Ga", 0.3333, 1.0, 0.165], ["Ga", 0.1667, 0.1667, 0.165], ["Ga", 0.3333, 0.5, 0.165], ["Ga", 0.5, 0.8333, 0.165], ["Ga", 0.5, 0.3333, 0.165], ["Ga", 0.6667, 0.6667, 0.165], ["Ga", 0.8333, 1.0, 0.165], ["Ga", 0.6667, 0.1667, 0.165], ["Ga", 0.8333, 0.5, 0.165], ["Ga", 0.0, 0.8333, 0.165], ["Ga", 1.0, 0.3333, 0.165], ["N", 0.0, 0.5, 0.1786], ["N", 0.1667, 0.8333, 0.1786], ["N", 0.0, 0.0, 0.1786], ["N", 0.1667, 0.3333, 0.1786], ["N", 0.3333, 0.6667, 0.1786], ["N", 0.3333, 0.1667, 0.1786], ["N", 0.5, 0.5, 0.1786], ["N", 0.6667, 0.8333, 0.1786], ["N", 0.5, 0.0, 0.1786], ["N", 0.6667, 0.3333, 0.1786], ["N", 0.8333, 0.6667, 0.1786], ["N", 0.8333, 0.1667, 0.1786], ["Ga", 0.0, 0.5, 0.22], ["Ga", 0.1667, 0.8333, 0.22], ["Ga", 0.0, 0.0, 0.22], ["Ga", 0.1667, 0.3333, 0.22], ["Ga", 0.3333, 0.6667, 0.22], ["Ga", 0.3333, 0.1667, 0.22], ["Ga", 0.5, 0.5, 0.22], ["Ga", 0.6667, 0.8333, 0.22], ["Ga", 0.5, 0.0, 0.22], ["Ga", 0.6667, 0.3333, 0.22], ["Ga", 0.8333, 0.6667, 0.22], ["Ga", 0.8333, 0.1667, 0.22], ["N", 0.1667, 0.6667, 0.2336], ["N", 0.3333, 1.0, 0.2336], ["N", 0.1667, 0.1667, 0.2336], ["N", 0.3333, 0.5, 0.2336], ["N", 0.5, 0.8333, 0.2336], ["N", 0.5, 0.3333, 0.2336], ["N", 0.6667, 0.6667, 0.2336], ["N", 0.8333, 1.0, 0.2336], ["N", 0.6667, 0.1667, 0.2336], ["N", 0.8333, 0.5, 0.2336], ["N", 0.0, 0.8333, 0.2336], ["N", 1.0, 0.3333, 0.2336], ["H", 0.3333, 1.0, 0.2552], ["H", 0.1667, 0.1667, 0.2552], ["H", 0.3333, 0.5, 0.2552], ["H", 0.5, 0.8333, 0.2552], ["H", 0.6667, 0.6667, 0.2552], ["H", 0.6667, 0.1667, 0.2552], ["H", 0.8333, 0.5, 0.2552], ["H", 0.0, 0.8333, 0.2552], ["H", 1.0, 0.3333, 0.2552], ["Ti", 0.1957, 0.1955, 0.6492], ["Y", 0.4936, 0.3921, 0.7121], ["Y", 0.4251, 0.7419, 0.8641], ["O", 0.292, 0.4978, 0.7683], ["Y", 0.3449, 0.1808, 0.9027], ["O", 0.7524, 0.4731, 0.7196], ["Y", 0.7739, 0.6814, 0.867], ["Y", 0.7956, 0.2892, 0.8093], ["Y", 0.3091, 0.8427, 0.8027], ["Y", 0.7687, 0.27, 0.7219], ["O", 0.8905, 0.8637, 0.8928], ["O", 0.8805, 0.3259, 0.8519], ["O", 0.0389, 0.0185, 0.6344], ["O", 0.3433, 0.9701, 0.7631], ["O", 0.8393, 0.404, 0.9071], ["N", 0.7659, 0.5087, 0.9672], ["Y", 0.375, 0.5149, 0.656], ["O", 0.7179, 0.6599, 0.8158], ["O", 0.5437, 0.1897, 0.8149], ["O", 0.6512, 0.8101, 0.8608], ["O", 0.687, 0.6244, 0.9128], ["O", 0.6483, 0.8186, 0.633], ["O", 0.1361, 0.8117, 0.6332], ["N", 0.2003, 0.7155, 0.7239], ["Y", 0.9067, 0.1193, 0.775], ["O", 0.7717, 0.8821, 0.7688], ["Y", 0.6587, 0.8242, 0.8105], ["O", 0.3835, 0.9067, 0.8461], ["Y", 0.1237, 0.9395, 0.7589], ["O", 0.6393, 0.3315, 0.6348], ["O", 0.2235, 0.5293, 0.8557], ["O", 0.316, 0.143, 0.6296], ["O", 0.1452, 0.8342, 0.9611], ["Y", 0.3985, 0.9386, 0.7167], ["Y", 0.7194, 0.5762, 0.7574], ["O", 0.3433, 0.3886, 0.8914], ["Y", 0.0601, 0.886, 0.9227], ["O", 0.7635, 0.4599, 0.794], ["Y", 0.4605, 0.152, 0.6611], ["O", 0.9401, 0.6408, 0.8535], ["O", 0.9328, 0.9648, 0.9579], ["Ti", 0.6765, 0.3456, 0.8875], ["N", 0.3166, 0.3617, 0.8194], ["Ti", 0.0102, 0.6303, 0.724], ["O", 0.3383, 0.6683, 0.6334], ["O", 0.7944, 0.0687, 0.9086], ["O", 0.9917, 0.5015, 0.6368], ["Ti", 0.717, 0.7216, 0.6542], ["O", 0.1486, 0.1109, 0.9201], ["O", 0.5929, 0.9348, 0.7026], ["Ti", 0.3012, 0.334, 0.7709], ["Ti", 0.2432, 0.3648, 0.8594], ["Ti", 0.0894, 0.1514, 0.717], ["N", 0.0827, 0.1951, 0.8567], ["Y", 0.0099, 0.5098, 0.9428], ["O", 0.1279, 0.6456, 0.8028], ["Y", 0.7234, 0.8595, 0.723], ["O", 0.0702, 0.1866, 0.6791], ["O", 0.6032, 0.6325, 0.7295], ["N", 0.569, 0.3153, 0.9212], ["N", 0.6006, 0.1552, 0.8785], ["O", 0.1233, 0.8994, 0.8065], ["Ti", 0.4713, 0.0959, 0.8502], ["O", 0.8581, 0.1561, 0.6316], ["Y", 0.0099, 0.1792, 0.9333], ["Y", 0.7956, 0.4825, 0.6635], ["O", 0.9952, 0.33, 0.7923], ["Y", 0.5532, 0.4179, 0.8181], ["O", 0.6363, 0.4431, 0.8608], ["Y", 0.3148, 0.5062, 0.9307], ["O", 0.797, 0.2705, 0.6769], ["O", 0.0893, 0.4073, 0.9135], ["N", 0.5186, 0.1872, 0.7152], ["Y", 0.1946, 0.495, 0.8075], ["O", 0.4913, 0.5035, 0.9591], ["N", 0.2359, 0.616, 0.9608], ["O", 0.4323, 0.7376, 0.8115], ["O", 0.264, 0.3272, 0.7276], ["O", 0.9555, 0.7099, 0.7558], ["N", 0.5939, 0.5574, 0.6697], ["Y", 0.1992, 0.7051, 0.662], ["O", 0.7151, 0.179, 0.7655], ["Y", 0.5185, 0.1848, 0.7654], ["O", 0.354, 0.2912, 0.6736], ["Y", 0.9487, 0.6707, 0.8091], ["O", 0.989, 0.6673, 0.6853], ["Y", 0.005, 0.3294, 0.6586], ["O", 0.8186, 0.854, 0.681], ["N", 0.0896, 0.99, 0.7147], ["Y", 0.17, 0.1125, 0.8242], ["Y", 0.0464, 0.8849, 0.6696], ["O", 0.279, 0.9643, 0.9075], ["N", 0.1366, 0.1442, 0.7743], ["O", 0.2122, 0.5119, 0.6815], ["O", 0.1794, 0.3201, 0.9612], ["Ti", 0.6311, 0.4878, 0.9392], ["Y", 0.0247, 0.5194, 0.8767], ["O", 0.3411, 0.15, 0.8548], ["Y", 0.689, 0.0132, 0.6586], ["N", 0.197, 0.3412, 0.6315], ["Y", 0.6757, 0.1583, 0.9308], ["O", 0.8362, 0.6761, 0.6348], ["O", 0.9093, 0.1214, 0.728], ["O", 0.9886, 0.4509, 0.7272], ["N", 0.4871, 0.3715, 0.7671], ["O", 0.0837, 0.6714, 0.912], ["N", 0.4484, 0.7347, 0.9098], ["N", 0.5177, 0.9958, 0.9568], ["O", 0.8614, 0.2416, 0.9604], ["Y", 0.2078, 0.5139, 0.7279], ["O", 0.2979, 0.9339, 0.6781], ["Y", 0.3227, 0.8267, 0.9337], ["Y", 0.8549, 0.1225, 0.8625], ["Y", 0.6885, 0.8353, 0.9125], ["O", 0.7829, 0.057, 0.8178], ["O", 0.5277, 0.0215, 0.6352]]}, "structure_after_r2scan": {"lattice_angstrom": [[9.567, 5.524, 0.0], [-9.567, 5.524, 0.0], [0.0, 0.0, 47.215]], "sites_fractional": [["Ga", 0.9991, 0.5009, 0.5972], ["Ga", 0.1634, 0.8321, 0.5953], ["Ga", 0.0018, 0.0007, 0.5959], ["Ga", 0.1664, 0.3331, 0.5932], ["Ga", 0.3336, 0.6704, 0.5947], ["Ga", 0.3273, 0.1605, 0.5922], ["Ga", 0.5011, 0.4981, 0.5868], ["Ga", 0.6645, 0.8355, 0.5938], ["Ga", 0.5015, 0.0027, 0.596], ["Ga", 0.6634, 0.3302, 0.5969], ["Ga", 0.839, 0.669, 0.5951], ["Ga", 0.8365, 0.1671, 0.5941], ["N", 0.1644, 0.6645, 0.5813], ["N", 0.3333, 0.996, 0.5807], ["N", 0.1639, 0.1657, 0.5794], ["N", 0.3357, 0.5032, 0.5802], ["N", 0.4997, 0.836, 0.5808], ["N", 0.4981, 0.3294, 0.5803], ["N", 0.6691, 0.6679, 0.5813], ["N", 0.8342, 0.9978, 0.5809], ["N", 0.6683, 0.1685, 0.5813], ["N", 0.8311, 0.4987, 0.5824], ["N", 0.9988, 0.8346, 0.5806], ["N", 0.001, 0.3372, 0.5809], ["Ga", 0.1654, 0.666, 0.5401], ["Ga", 0.3334, 0.9981, 0.5396], ["Ga", 0.1654, 0.1659, 0.5389], ["Ga", 0.3318, 0.5007, 0.5385], ["Ga", 0.4996, 0.8343, 0.5396], ["Ga", 0.5002, 0.3308, 0.5385], ["Ga", 0.6695, 0.6691, 0.5388], ["Ga", 0.8346, 0.0003, 0.5397], ["Ga", 0.6668, 0.1667, 0.54], ["Ga", 0.8335, 0.4994, 0.5405], ["Ga", 0.0005, 0.8343, 0.5397], ["Ga", 0.9996, 0.3345, 0.5397], ["N", 0.0, 0.5, 0.5257], ["N", 0.1667, 0.8333, 0.5257], ["N", 0.0, 0.0, 0.5257], ["N", 0.1667, 0.3333, 0.5257], ["N", 0.3333, 0.6667, 0.5257], ["N", 0.3333, 0.1667, 0.5257], ["N", 0.5, 0.5, 0.5257], ["N", 0.6667, 0.8333, 0.5257], ["N", 0.5, 0.0, 0.5257], ["N", 0.6667, 0.3333, 0.5257], ["N", 0.8333, 0.6667, 0.5257], ["N", 0.8333, 0.1667, 0.5257], ["Ga", 0.0, 0.5, 0.4842], ["Ga", 0.1667, 0.8333, 0.4842], ["Ga", 0.0, 0.0, 0.4842], ["Ga", 0.1667, 0.3333, 0.4842], ["Ga", 0.3333, 0.6667, 0.4842], ["Ga", 0.3333, 0.1667, 0.4842], ["Ga", 0.5, 0.5, 0.4842], ["Ga", 0.6667, 0.8333, 0.4842], ["Ga", 0.5, 0.0, 0.4842], ["Ga", 0.6667, 0.3333, 0.4842], ["Ga", 0.8333, 0.6667, 0.4842], ["Ga", 0.8333, 0.1667, 0.4842], ["N", 0.1667, 0.6667, 0.4707], ["N", 0.3333, 1.0, 0.4707], ["N", 0.1667, 0.1667, 0.4707], ["N", 0.3333, 0.5, 0.4707], ["N", 0.5, 0.8333, 0.4707], ["N", 0.5, 0.3333, 0.4707], ["N", 0.6667, 0.6667, 0.4707], ["N", 0.8333, 1.0, 0.4707], ["N", 0.6667, 0.1667, 0.4707], ["N", 0.8333, 0.5, 0.4707], ["N", 0.0, 0.8333, 0.4707], ["N", 1.0, 0.3333, 0.4707], ["Ga", 0.1667, 0.6667, 0.4292], ["Ga", 0.3333, 1.0, 0.4292], ["Ga", 0.1667, 0.1667, 0.4292], ["Ga", 0.3333, 0.5, 0.4292], ["Ga", 0.5, 0.8333, 0.4292], ["Ga", 0.5, 0.3333, 0.4292], ["Ga", 0.6667, 0.6667, 0.4292], ["Ga", 0.8333, 1.0, 0.4292], ["Ga", 0.6667, 0.1667, 0.4292], ["Ga", 0.8333, 0.5, 0.4292], ["Ga", 0.0, 0.8333, 0.4292], ["Ga", 1.0, 0.3333, 0.4292], ["N", 0.0, 0.5, 0.4157], ["N", 0.1667, 0.8333, 0.4157], ["N", 0.0, 0.0, 0.4157], ["N", 0.1667, 0.3333, 0.4157], ["N", 0.3333, 0.6667, 0.4157], ["N", 0.3333, 0.1667, 0.4157], ["N", 0.5, 0.5, 0.4157], ["N", 0.6667, 0.8333, 0.4157], ["N", 0.5, 0.0, 0.4157], ["N", 0.6667, 0.3333, 0.4157], ["N", 0.8333, 0.6667, 0.4157], ["N", 0.8333, 0.1667, 0.4157], ["Ga", 0.0, 0.5, 0.3742], ["Ga", 0.1667, 0.8333, 0.3742], ["Ga", 0.0, 0.0, 0.3742], ["Ga", 0.1667, 0.3333, 0.3742], ["Ga", 0.3333, 0.6667, 0.3742], ["Ga", 0.3333, 0.1667, 0.3742], ["Ga", 0.5, 0.5, 0.3742], ["Ga", 0.6667, 0.8333, 0.3742], ["Ga", 0.5, 0.0, 0.3742], ["Ga", 0.6667, 0.3333, 0.3742], ["Ga", 0.8333, 0.6667, 0.3742], ["Ga", 0.8333, 0.1667, 0.3742], ["N", 0.1667, 0.6667, 0.3607], ["N", 0.3333, 1.0, 0.3607], ["N", 0.1667, 0.1667, 0.3607], ["N", 0.3333, 0.5, 0.3607], ["N", 0.5, 0.8333, 0.3607], ["N", 0.5, 0.3333, 0.3607], ["N", 0.6667, 0.6667, 0.3607], ["N", 0.8333, 1.0, 0.3607], ["N", 0.6667, 0.1667, 0.3607], ["N", 0.8333, 0.5, 0.3607], ["N", 0.0, 0.8333, 0.3607], ["N", 1.0, 0.3333, 0.3607], ["H", 0.3333, 1.0, 0.3391], ["H", 0.1667, 0.1667, 0.3391], ["H", 0.3333, 0.5, 0.3391], ["H", 0.5, 0.8333, 0.3391], ["H", 0.6667, 0.6667, 0.3391], ["H", 0.6667, 0.1667, 0.3391], ["H", 0.8333, 0.5, 0.3391], ["H", 0.0, 0.8333, 0.3391], ["H", 1.0, 0.3333, 0.3391], ["Ga", 0.0313, 0.5134, 0.0024], ["Ga", 0.1604, 0.8343, 0.9998], ["Ga", 0.9866, 0.9877, 0.9965], ["Ga", 0.1669, 0.3287, 0.998], ["Ga", 0.3151, 0.6571, 0.9978], ["Ga", 0.3337, 0.1663, 0.0063], ["Ga", 0.4933, 0.4995, 0.9988], ["Ga", 0.6655, 0.8345, 0.0051], ["Ga", 0.5, 0.9972, 0.9952], ["Ga", 0.6847, 0.3555, 0.9982], ["Ga", 0.8302, 0.6469, 0.9976], ["Ga", 0.8328, 0.1794, 0.9981], ["N", 0.1754, 0.6834, 0.0174], ["N", 0.3351, 0.9999, 0.0128], ["N", 0.1602, 0.1567, 0.0127], ["N", 0.3297, 0.4972, 0.0133], ["N", 0.4934, 0.8257, 0.0123], ["N", 0.5039, 0.3374, 0.0124], ["N", 0.6669, 0.664, 0.0117], ["N", 0.8302, 0.0071, 0.0126], ["N", 0.6636, 0.1736, 0.0113], ["N", 0.8534, 0.5014, 0.0159], ["N", 0.9872, 0.8256, 0.0126], ["N", 0.0052, 0.333, 0.0136], ["Ga", 0.1675, 0.6685, 0.0567], ["Ga", 0.3336, 0.9976, 0.0547], ["Ga", 0.1638, 0.1653, 0.0547], ["Ga", 0.3324, 0.5, 0.0543], ["Ga", 0.4965, 0.8317, 0.0543], ["Ga", 0.5023, 0.3352, 0.055], ["Ga", 0.6674, 0.6654, 0.0546], ["Ga", 0.8347, 0.0029, 0.0547], ["Ga", 0.666, 0.1677, 0.0533], ["Ga", 0.8364, 0.5005, 0.0557], ["Ga", 0.9979, 0.8318, 0.0539], ["Ga", 0.0004, 0.3332, 0.0547], ["N", 0.0, 0.5, 0.0686], ["N", 0.1667, 0.8333, 0.0686], ["N", 0.0, 0.0, 0.0686], ["N", 0.1667, 0.3333, 0.0686], ["N", 0.3333, 0.6667, 0.0686], ["N", 0.3333, 0.1667, 0.0686], ["N", 0.5, 0.5, 0.0686], ["N", 0.6667, 0.8333, 0.0686], ["N", 0.5, 0.0, 0.0686], ["N", 0.6667, 0.3333, 0.0686], ["N", 0.8333, 0.6667, 0.0686], ["N", 0.8333, 0.1667, 0.0686], ["Ga", 0.0, 0.5, 0.11], ["Ga", 0.1667, 0.8333, 0.11], ["Ga", 0.0, 0.0, 0.11], ["Ga", 0.1667, 0.3333, 0.11], ["Ga", 0.3333, 0.6667, 0.11], ["Ga", 0.3333, 0.1667, 0.11], ["Ga", 0.5, 0.5, 0.11], ["Ga", 0.6667, 0.8333, 0.11], ["Ga", 0.5, 0.0, 0.11], ["Ga", 0.6667, 0.3333, 0.11], ["Ga", 0.8333, 0.6667, 0.11], ["Ga", 0.8333, 0.1667, 0.11], ["N", 0.1667, 0.6667, 0.1236], ["N", 0.3333, 1.0, 0.1236], ["N", 0.1667, 0.1667, 0.1236], ["N", 0.3333, 0.5, 0.1236], ["N", 0.5, 0.8333, 0.1236], ["N", 0.5, 0.3333, 0.1236], ["N", 0.6667, 0.6667, 0.1236], ["N", 0.8333, 1.0, 0.1236], ["N", 0.6667, 0.1667, 0.1236], ["N", 0.8333, 0.5, 0.1236], ["N", 0.0, 0.8333, 0.1236], ["N", 1.0, 0.3333, 0.1236], ["Ga", 0.1667, 0.6667, 0.165], ["Ga", 0.3333, 1.0, 0.165], ["Ga", 0.1667, 0.1667, 0.165], ["Ga", 0.3333, 0.5, 0.165], ["Ga", 0.5, 0.8333, 0.165], ["Ga", 0.5, 0.3333, 0.165], ["Ga", 0.6667, 0.6667, 0.165], ["Ga", 0.8333, 1.0, 0.165], ["Ga", 0.6667, 0.1667, 0.165], ["Ga", 0.8333, 0.5, 0.165], ["Ga", 0.0, 0.8333, 0.165], ["Ga", 1.0, 0.3333, 0.165], ["N", 0.0, 0.5, 0.1786], ["N", 0.1667, 0.8333, 0.1786], ["N", 0.0, 0.0, 0.1786], ["N", 0.1667, 0.3333, 0.1786], ["N", 0.3333, 0.6667, 0.1786], ["N", 0.3333, 0.1667, 0.1786], ["N", 0.5, 0.5, 0.1786], ["N", 0.6667, 0.8333, 0.1786], ["N", 0.5, 0.0, 0.1786], ["N", 0.6667, 0.3333, 0.1786], ["N", 0.8333, 0.6667, 0.1786], ["N", 0.8333, 0.1667, 0.1786], ["Ga", 0.0, 0.5, 0.22], ["Ga", 0.1667, 0.8333, 0.22], ["Ga", 0.0, 0.0, 0.22], ["Ga", 0.1667, 0.3333, 0.22], ["Ga", 0.3333, 0.6667, 0.22], ["Ga", 0.3333, 0.1667, 0.22], ["Ga", 0.5, 0.5, 0.22], ["Ga", 0.6667, 0.8333, 0.22], ["Ga", 0.5, 0.0, 0.22], ["Ga", 0.6667, 0.3333, 0.22], ["Ga", 0.8333, 0.6667, 0.22], ["Ga", 0.8333, 0.1667, 0.22], ["N", 0.1667, 0.6667, 0.2336], ["N", 0.3333, 1.0, 0.2336], ["N", 0.1667, 0.1667, 0.2336], ["N", 0.3333, 0.5, 0.2336], ["N", 0.5, 0.8333, 0.2336], ["N", 0.5, 0.3333, 0.2336], ["N", 0.6667, 0.6667, 0.2336], ["N", 0.8333, 1.0, 0.2336], ["N", 0.6667, 0.1667, 0.2336], ["N", 0.8333, 0.5, 0.2336], ["N", 0.0, 0.8333, 0.2336], ["N", 1.0, 0.3333, 0.2336], ["H", 0.3333, 1.0, 0.2552], ["H", 0.1667, 0.1667, 0.2552], ["H", 0.3333, 0.5, 0.2552], ["H", 0.5, 0.8333, 0.2552], ["H", 0.6667, 0.6667, 0.2552], ["H", 0.6667, 0.1667, 0.2552], ["H", 0.8333, 0.5, 0.2552], ["H", 0.0, 0.8333, 0.2552], ["H", 1.0, 0.3333, 0.2552], ["Ti", 0.183, 0.1903, 0.6501], ["Y", 0.4772, 0.3849, 0.7129], ["Y", 0.4051, 0.7243, 0.8624], ["O", 0.2495, 0.4727, 0.7726], ["Y", 0.322, 0.1611, 0.9033], ["O", 0.7332, 0.4653, 0.718], ["Y", 0.7546, 0.6587, 0.8673], ["Y", 0.7599, 0.2546, 0.8052], ["Y", 0.2907, 0.8116, 0.8011], ["Y", 0.7437, 0.2654, 0.7223], ["O", 0.8642, 0.8321, 0.8952], ["O", 0.904, 0.3353, 0.8428], ["O", 0.0305, 0.0123, 0.6348], ["O", 0.3226, 0.9512, 0.7631], ["O", 0.8262, 0.3862, 0.9017], ["N", 0.756, 0.5015, 0.9658], ["Y", 0.3664, 0.5088, 0.657], ["O", 0.706, 0.6407, 0.8161], ["O", 0.5164, 0.1693, 0.8136], ["O", 0.6279, 0.78, 0.8616], ["O", 0.6556, 0.5967, 0.9123], ["O", 0.6514, 0.8264, 0.6333], ["O", 0.1303, 0.8048, 0.6326], ["N", 0.1846, 0.7045, 0.7266], ["Y", 0.897, 0.087, 0.7745], ["O", 0.7585, 0.8488, 0.7686], ["Y", 0.6517, 0.809, 0.8116], ["O", 0.3568, 0.8866, 0.8451], ["Y", 0.106, 0.9168, 0.7585], ["O", 0.6341, 0.3278, 0.6351], ["O", 0.2143, 0.5105, 0.8557], ["O", 0.3068, 0.1397, 0.6304], ["O", 0.1378, 0.8313, 0.9622], ["Y", 0.3848, 0.9268, 0.7166], ["Y", 0.702, 0.5749, 0.758], ["O", 0.3227, 0.3664, 0.8929], ["Y", 0.0396, 0.8671, 0.9238], ["O", 0.7442, 0.4388, 0.7924], ["Y", 0.4497, 0.1451, 0.6619], ["O", 0.9251, 0.6284, 0.8538], ["O", 0.9306, 0.9567, 0.9593], ["Ti", 0.6535, 0.3245, 0.887], ["N", 0.307, 0.3417, 0.8191], ["Ti", 0.9958, 0.6169, 0.7236], ["O", 0.333, 0.6616, 0.6333], ["O", 0.7771, 0.049, 0.9074], ["O", 0.9872, 0.4956, 0.637], ["Ti", 0.7145, 0.7228, 0.6539], ["O", 0.1163, 0.0858, 0.9155], ["O", 0.5759, 0.9193, 0.7016], ["Ti", 0.2851, 0.3245, 0.7733], ["Ti", 0.2396, 0.3513, 0.8584], ["Ti", 0.084, 0.1386, 0.7172], ["N", 0.0705, 0.1918, 0.8523], ["Y", 0.9718, 0.4775, 0.9405], ["O", 0.1087, 0.6146, 0.8066], ["Y", 0.7068, 0.8455, 0.7221], ["O", 0.0588, 0.1804, 0.68], ["O", 0.5798, 0.6178, 0.7289], ["N", 0.5529, 0.2904, 0.9217], ["N", 0.5964, 0.1411, 0.8748], ["O", 0.1041, 0.8747, 0.8058], ["Ti", 0.4516, 0.0759, 0.8487], ["O", 0.8547, 0.1578, 0.632], ["Y", 0.9895, 0.1573, 0.9335], ["Y", 0.7794, 0.4827, 0.6645], ["O", 0.949, 0.2966, 0.7837], ["Y", 0.5431, 0.4022, 0.817], ["O", 0.6161, 0.4231, 0.8606], ["Y", 0.2882, 0.4825, 0.9296], ["O", 0.7771, 0.2481, 0.678], ["O", 0.0667, 0.3847, 0.9129], ["N", 0.4983, 0.1766, 0.7143], ["Y", 0.119, 0.4278, 0.8108], ["O", 0.4731, 0.4861, 0.9594], ["N", 0.1799, 0.576, 0.9662], ["O", 0.4383, 0.7437, 0.8119], ["O", 0.2475, 0.3189, 0.7292], ["O", 0.9376, 0.6903, 0.7556], ["N", 0.5896, 0.5547, 0.6677], ["Y", 0.1902, 0.6942, 0.6613], ["O", 0.672, 0.149, 0.763], ["Y", 0.4858, 0.1671, 0.7641], ["O", 0.3422, 0.2896, 0.6741], ["Y", 0.9316, 0.6466, 0.8091], ["O", 0.9822, 0.6592, 0.6849], ["Y", 0.9935, 0.3257, 0.6612], ["O", 0.8165, 0.8382, 0.6829], ["N", 0.1037, 0.9886, 0.7137], ["Y", 0.1603, 0.0925, 0.8237], ["Y", 0.0431, 0.8764, 0.6696], ["O", 0.264, 0.9478, 0.9093], ["N", 0.1267, 0.1272, 0.7755], ["O", 0.2068, 0.51, 0.6828], ["O", 0.167, 0.2977, 0.9604], ["Ti", 0.6097, 0.4673, 0.9393], ["Y", 0.0172, 0.5155, 0.8748], ["O", 0.3251, 0.1315, 0.8564], ["Y", 0.6819, 0.0185, 0.6592], ["N", 0.1852, 0.3367, 0.6325], ["Y", 0.6519, 0.1288, 0.9302], ["O", 0.8344, 0.6753, 0.6351], ["O", 0.8976, 0.0815, 0.7287], ["O", 0.9734, 0.4372, 0.7237], ["N", 0.472, 0.3663, 0.767], ["O", 0.0629, 0.654, 0.9128], ["N", 0.4165, 0.709, 0.9095], ["N", 0.5016, 0.9674, 0.9568], ["O", 0.8413, 0.2272, 0.9594], ["Y", 0.1916, 0.5008, 0.7299], ["O", 0.2895, 0.9209, 0.6774], ["Y", 0.2953, 0.8029, 0.9344], ["Y", 0.8483, 0.1301, 0.8615], ["Y", 0.6615, 0.8122, 0.9103], ["O", 0.7727, 0.0419, 0.8181], ["O", 0.5206, 0.0208, 0.6349]]}, "definitions": "The barrier for holes is the channel's valence edge less the insulator's, and that for electrons is the insulator's conduction edge less the channel's. By our own rule, the glass's valence edge passes over one filled level for every 20 anions, which in oxides usually puts it 0.2 to 0.7 eV under the highest, and with nitrogen can put it further. Its conduction edge passes over up to as many empty levels that are spread over fewer than ten atoms.", "run_times": ["r²SCAN and HSE06 on the channel's crystal (4 atoms): 11 s on 16 vCPUs (Intel Xeon).", "melt, quench and vibrations of the glass with PET-MAD, 6 runs (98 atoms): 692 to 1,966 s each on 4 vCPUs (AMD EPYC, Intel Xeon).", "r²SCAN relaxation of the glass in the DFT code, 6 runs (98 atoms): 188 to 644 s each on 16 vCPUs (Intel Xeon).", "levels of the glass in the DFT code, once with HSE06 and twice with dielectric-dependent PBE0, 6 runs (98 atoms): 347 to 699 s each on 16 vCPUs (Intel Xeon).", "melt and quench of the insulator on the channel with PET-MAD, 10 runs (284 atoms): 998 to 2,232 s each on 16 vCPUs (AMD EPYC).", "r²SCAN relaxation of the stack in the DFT code, 10 runs (374 atoms): 447 to 1,255 s each on 16 vCPUs (Intel Xeon)."]}